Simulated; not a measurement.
{"formula": "LiBaAuS2", "space_group": "P2/c", "property": "band gap", "method": {"name": "HSE06, without phonons or spin–orbit coupling, but for the values that name the coupling", "program": "dft", "known_error": "In our tests on 150 semiconductors to which it gave 1 to 4 eV, HSE06 missed the measured gap by 0.3 eV on average, and was up to about 1 eV too narrow in ionic ones."}, "notes": ["The change that spin–orbit coupling makes to the gap is from HSE06 made self-consistent with it.", "In our tests on 16 gaps under 4 eV, HSE06 with the coupling was 0.2 eV narrower than measured on average, and it can be 1 eV narrower in an ionic crystal.", "Coordinates of k are in the reciprocal axes of the conventional cell."], "structure": {"cell": {"a": 6.864, "b": 4.965, "c": 7.292, "beta": 103.26}, "sites": [["Li", "2e", 0, 0.4773, 0.25], ["Ba", "2f", 0.5, 0.8039, 0.25], ["Au", "2a", 0, 0, 0], ["S", "4g", 0.2503, 0.3177, 0.0478]], "relaxed_in": "r²SCAN+rVV10", "starting_structure": "a calculated one from the Alexandria database"}, "values": {"band_gap_eV": 2.59, "gap_type": "indirect", "valence_top_at": "zone-boundary point k = (0.5, 0, 0)", "conduction_bottom_at": "Γ", "least_direct_gap_eV": 3.1, "least_direct_gap_at": "zone-boundary point k = (0.5, 0, 0)", "band_gap_with_spin_orbit_eV": 2.5, "least_direct_gap_with_spin_orbit_eV": 2.98}, "ground_state": {"method": "r²SCAN+rVV10", "program": "dft", "energy_above_hull_meV_per_atom": 35, "band_gap_eV": 2.0, "band_gap_with_spin_orbit_eV": 1.91, "magnetic_order": "none"}, "run_times": {"this_property": ["HSE06 single point with band energies, 2 runs (10 atoms): 9 s (18 k-points, bands at 1 k-point) and 10 s (50 k-points, bands at 7 k-points) on 16 vCPUs.", "HSE06+SOC single point with band energies (10 atoms, 18 k-points, bands at 1 k-point): 25 s on 16 vCPUs (AMD EPYC).", "Together these used 12 vCPU-minutes."]}}